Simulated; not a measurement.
{"subject": "Segregation of F as an interstitial to the coincidence interface of B20 CoSi(001) with TiN(001)", "series": ["Guests as interstitials at the coincidence interface of B20 CoSi(001) with TiN(001), in which the guest changes", "F as an interstitial at the interfaces of CoSi (B20), in which the other material or the faces that meet changes"], "method": "Plane-wave PAW r²SCAN, at a cutoff of 570 eV, with no spin–orbit coupling, zero-point energy or entropy. The periodic cell has 168 sites and one guest for every 0.77 nm² of the interface, 8.8 Å from its images. Its size is fixed, and its second interface, whose atoms are held, is 13.8 Å away across the CoSi. The learned potential PET-MAD proposed forms at the interface from 66 starts. r²SCAN relaxed 6 of those forms, mostly the likeliest to be lowest. The perfect crystal, in a cell of 128 sites, was searched likewise. Throughout, the perfect crystal included, the guest is an added atom. It may prefer another sort of site, which isn't compared here. A guest beside a vacancy wasn't tried, and a large one may lie lower there. Nor was it tried on the sites of the TiN or inside that, where it may lie lower. Relaxations ran to 0.015 eV/Å, looser than the program's default, on 5 k-points with a Gaussian smearing of 0.25 eV. Each energy is a single point on 33 k-points, at a smearing of 0.15 eV, with a search for lower electronic states, extrapolated to no smearing. In those the program solves a few k-points and interpolates to the rest, which isn't its default, and the search's trials take a coarser mesh. The other cells' meshes are about as dense. The other methods are such single points on r²SCAN's lowest structures, scaled to their own volume of CoSi: PBEsol (510 eV, lengths × 1.0007) and RPBE (510 eV, lengths × 1.0174). Neighbours are an element's atoms up to 1.25 times as far as its nearest. A segregation energy is a form's energy less that of the guest's lowest form in the perfect crystal, so a negative one means that the interface binds it. Whether the guest would dissolve or precipitate isn't tested.", "known_errors": "In our tests on 6 cases at interfaces, twice the area moved the lowest segregation energy by 0.04 eV on average (8% of the mean size, and at most 0.11 eV), and the change in the work of separation by 0.07 eV on average (8% of the mean size, and at most 0.18 eV). Harder searches on other potentials found a form over 0.05 eV lower, in the bulk or at the interface, in none of 20 random cases, and on the faces in 4 of 20. None of those tests had a compound wire or SiO2. An added guest in a conducting compound has many forms. ", "lab_check": "Too few measurements could be compared to pass or fail our segregation energies at interfaces. Against the only one, a loosely measured enthalpy at Al's interface with Al₂O₃, r²SCAN bound the guest too weakly, by 57% of the measured size.", "clean_interface": {"method": "r²SCAN", "surface_cells_of_wire_and_partner": [4, 9], "angle_between_their_shortest_lattice_vectors_deg": 0.0, "wire_strain_percent": 0, "partner_principal_strains_percent": [-2.4, -2.4], "wire_thickness_A": 13.8, "partner_thickness_A": 9.1, "wire_atoms_in_a_full_layer": 16, "wire_atoms_added_at_the_interface": 0, "wires_outer_layers": [{"atoms": 16, "spacing_from_the_partners_first_layer_A": 2.68}], "pairs_across_the_interface": {"Co-N": {"shortest_A": 2.12, "within_2.36_A": {"pairs_per_nm2": 2.6, "mean_A": 2.17}}, "Co-Ti": {"shortest_A": 2.52, "within_3.43_A": {"pairs_per_nm2": 20.8, "mean_A": 2.92}}, "Si-N": {"shortest_A": 2.31}, "Si-Ti": {"shortest_A": 2.54, "within_3.25_A": {"pairs_per_nm2": 14.3, "mean_A": 2.78}}}, "work_of_separation_J_m2": 1.19, "work_of_parting_one_layer_within_the_wire_J_m2": 2.92, "doubts": ["Some of these results are doubtful; see the notes after them."], "found_by": "learned potentials' searches over translations and the number of the wire's formula units, with the lowest forms relaxed in r²SCAN. The orientation and termination were chosen, and the interface was kept sharp.", "notes_on_the_results": {"doubts": ["It has an electronic state 0.11 eV a cell below the one in which it was relaxed."]}}, "doubts": ["Some of these results are doubtful; see the notes after them."], "in_the_perfect_crystal": [{"form": "interstitial", "r²SCAN": {"nearest_site_of_the_clean_cell_A": 1.19, "guest_to_neighbours_A": {"Si": [1.71, 2.02], "Co": [1.89, 1.96]}, "guest_Voronoi_volume_A3": 8.9, "largest_move_of_the_host_A": 0.53, "guest_Bader_charge_e": -0.97, "guest_Hirshfeld_moment_muB": 0.06}, "PBEsol": {"guest_Hirshfeld_moment_muB": 0.03}, "RPBE": {"guest_Hirshfeld_moment_muB": 0.04}}], "at_the_interface": [{"form": "interstitial, 0.5 Å from the plane", "such_places_per_nm2": 1.3, "r²SCAN": {"nearest_site_of_the_clean_cell_A": 1.57, "guest_to_neighbours_A": {"Si": [1.75], "Ti": [1.93], "Co": [2.03]}, "guest_Voronoi_volume_A3": 10.9, "largest_move_of_the_host_A": 0.33, "guest_Bader_charge_e": -0.9, "guest_Hirshfeld_moment_muB": 0.02, "segregation_energy_eV": -4.61}, "PBEsol": {"guest_Hirshfeld_moment_muB": 0.0}, "RPBE": {"guest_Hirshfeld_moment_muB": 0.0}}, {"form": "interstitial, 0.4 Å from the plane", "such_places_per_nm2": 1.3, "r²SCAN": {"nearest_site_of_the_clean_cell_A": 1.62, "guest_to_neighbours_A": {"Si": [1.81], "Co": [2.02], "Ti": [2.13, 2.17], "N": [2.33, 2.44]}, "guest_Voronoi_volume_A3": 10.3, "largest_move_of_the_host_A": 0.58, "guest_Bader_charge_e": -0.91, "guest_Hirshfeld_moment_muB": 0.02, "segregation_energy_eV": -4.09}}, {"form": "interstitial, 0.4 Å from the plane", "such_places_per_nm2": 1.3, "r²SCAN": {"nearest_site_of_the_clean_cell_A": 1.31, "guest_to_neighbours_A": {"Si": [1.77], "Ti": [1.98], "Co": [2.08], "N": [2.39, 2.57]}, "guest_Voronoi_volume_A3": 11.3, "largest_move_of_the_host_A": 0.76, "guest_Bader_charge_e": -0.9, "guest_Hirshfeld_moment_muB": 0.01, "segregation_energy_eV": -4.03}}, {"form": "interstitial, 0.5 Å from the plane", "such_places_per_nm2": 1.3, "r²SCAN": {"nearest_site_of_the_clean_cell_A": 1.36, "guest_to_neighbours_A": {"Si": [1.76], "Ti": [2.01], "Co": [2.14], "N": [2.37, 2.69, 2.87]}, "guest_Voronoi_volume_A3": 11.0, "largest_move_of_the_host_A": 0.73, "guest_Bader_charge_e": -0.9, "guest_Hirshfeld_moment_muB": 0.0, "segregation_energy_eV": -4.02}}, {"form": "interstitial, 0.7 Å from the plane", "such_places_per_nm2": 1.3, "r²SCAN": {"nearest_site_of_the_clean_cell_A": 1.44, "guest_to_neighbours_A": {"Si": [1.82, 2.23], "Ti": [2.07], "Co": [2.27]}, "guest_Voronoi_volume_A3": 11.8, "largest_move_of_the_host_A": 1.07, "guest_Bader_charge_e": -0.92, "guest_Hirshfeld_moment_muB": 0.0, "segregation_energy_eV": -3.82}}, {"form": "interstitial, 0.5 Å from the plane", "such_places_per_nm2": 1.3, "r²SCAN": {"nearest_site_of_the_clean_cell_A": 1.34, "guest_to_neighbours_A": {"Si": [1.76], "Ti": [1.96], "Co": [2.09]}, "guest_Voronoi_volume_A3": 11.2, "largest_move_of_the_host_A": 0.66, "guest_Bader_charge_e": -0.91, "guest_Hirshfeld_moment_muB": 0.01, "segregation_energy_eV": -3.8}}], "lowest_form": {"segregation_energy_eV": {"r²SCAN": -4.61, "PBEsol": -4.65, "RPBE": -4.41}, "agreement": "The methods agree on the sign. In r²SCAN, PBEsol and RPBE the interface binds the guest. They span 0.24 eV, or 5% of the largest."}, "cohesion": {"method": "The cell is parted between its two materials by 13 Å of vacuum, with a dipole correction, and relaxed. The change in the work of separation is the guest's energy on the faces less that in its lowest form at the interface (Rice and Wang's measure), so a positive one strengthens it and a negative one embrittles it. This is ideal brittle parting, with no plasticity, and it matters only as far as the guest gathers there. r²SCAN relaxed 3 of the potential's forms on the faces. The two materials stay joined at the cell's second interface.", "lab_check": "This sort missed its lab check, of the sign of a guest's effect on adhesion. With the guest in the lowest form that counted on either face, r²SCAN (in some cases r²SCAN+rVV10) had the right sign in 12 of 13 cases where it lowers a measured adhesion, and in 6 of 11 where it raises one (3 of 11 before we found values on oxides' faces unsound, and stopped counting them). With the guest kept on the wire's face those were 9 of 13 and 9 of 11. Most of the measurements are loose, and a bare face can be far more reactive than a real one.", "doubts": ["Some of these results are doubtful; see the notes after them."], "with_the_guest_on_the_face_of_the_wire": {"form": "added, 1.7 Å beyond the outermost plane of the face of CoSi", "r²SCAN": {"guest_to_neighbours_A": {"Si": [1.63]}, "largest_move_of_the_host_A": 0.16, "guest_Bader_charge_e": -0.88, "guest_Hirshfeld_moment_muB": 0.01, "change_in_work_function_eV": 0.39, "segregation_energy_eV": -6.44}, "PBEsol": {"guest_Hirshfeld_moment_muB": 0.0}, "RPBE": {"guest_Hirshfeld_moment_muB": 0.01}, "change_in_work_of_separation_eV_per_guest": {"r²SCAN": -1.83, "PBEsol": -2.02, "RPBE": -2.09}, "at_this_coverage": {"r²SCAN": {"J_m2": -0.38, "percent_of_the_clean_work": -32.1}}, "agreement": "The methods agree on the sign. In r²SCAN, PBEsol and RPBE it lowers the work of this parting, which isn't the easiest. They span 0.26 eV, or 12% of the largest."}, "with_the_guest_on_the_face_of_the_other_material": {"form": "added, 2.0 Å beyond the outermost plane of the face of TiN", "r²SCAN": {"guest_to_neighbours_A": {"Ti": [1.81]}, "largest_move_of_the_host_A": 0.39, "guest_Bader_charge_e": -0.69, "guest_Hirshfeld_moment_muB": 0.0, "change_in_work_function_eV": 0.81, "segregation_energy_eV": -7.16}, "PBEsol": {"guest_Hirshfeld_moment_muB": 0.0}, "RPBE": {"guest_Hirshfeld_moment_muB": 0.0}, "change_in_work_of_separation_eV_per_guest": {"r²SCAN": -2.55, "PBEsol": -2.37, "RPBE": -2.56}, "at_this_coverage": {"r²SCAN": {"J_m2": -0.53, "percent_of_the_clean_work": -44.7}}, "agreement": "The methods agree on the sign. In r²SCAN, PBEsol and RPBE it lowers the work of separation of the interface. They span 0.19 eV, or 7% of the largest."}, "notes_on_the_results": {"doubts": ["In r²SCAN and RPBE, on the faces, the cell without the guest is magnetic, which may be an artefact."]}}, "structure": {"about": "The lowest form at the interface, relaxed in r²SCAN, in Å, from the guest outwards. The interface is normal to z.", "cell": [[8.764, 0.0, 0.0], [0.0, 8.764, 0.0], [0.374, -0.217, 22.942]], "atoms": "F 0.00 0.00 0.00; Si 1.49 -0.11 -0.91; Ti -0.14 -0.14 1.92; Co -0.95 -0.11 -1.79; N 1.27 1.33 1.83; Si 0.01 2.19 -1.55; N -1.56 1.34 1.76; Si -0.01 -2.27 -1.51; N 1.27 -1.62 1.81; N -1.60 -1.66 1.54; Ti -0.14 2.76 1.12; Co -2.14 2.10 -0.73; Co 2.19 2.08 -0.76; Co -2.14 -2.21 -0.56; Si -3.07 -0.06 -0.89; Co 2.17 -2.26 -0.74; Ti 2.83 -0.16 1.59; Ti -0.13 -3.07 1.21; Co 1.31 0.83 -2.92; Ti -3.04 -0.17 1.68; N -0.15 -0.15 3.92; Co 3.56 -0.11 -1.67; Si -2.23 -1.43 -2.93; Si -0.82 0.81 -3.78; Si 2.21 -1.43 -2.95; Co 0.07 -1.37 -3.81; Ti 2.78 2.76 1.60; Ti 1.31 1.33 3.84; Co -3.10 0.89 -2.93; Ti 1.31 -1.64 3.85; Ti -1.60 1.34 3.86; Ti -3.05 2.78 1.66; Ti -1.59 -1.65 3.81; Ti 2.78 -3.08 1.67; Si 1.40 4.30 -0.66; Co -0.82 4.31 -1.52; Ti -3.08 -3.12 1.68; N 2.77 -0.16 3.80; Si -2.19 3.00 -2.88; Si 2.20 2.99 -2.90; N 1.29 4.21 1.70; Co 1.33 -3.56 -2.89; N 4.25 1.31 1.76; N -1.50 4.21 1.81; N -0.14 2.77 3.96; Co 0.05 3.05 -3.78; N 4.24 -1.62 1.73; N -3.06 -0.15 3.81; N -0.14 -3.08 3.86; Si -4.38 2.18 -1.38; Si -4.37 -2.25 -1.34; Si -0.82 -3.60 -3.70; Si 3.56 0.81 -3.75; Si -2.98 4.30 -0.69; Si 1.38 -0.04 -5.11; Co -3.05 -3.53 -2.82; N 2.77 2.77 3.80; N 2.77 -3.08 3.79; N -3.06 2.77 3.83; N -3.05 -3.08 3.80; Co 3.52 4.31 -1.57; Ti 1.29 4.23 3.86; Ti 4.23 1.31 3.85; Co -2.14 2.14 -5.05; Ti -1.56 4.22 3.80; Co -4.33 -1.36 -3.79; Ti 4.23 -1.61 3.81; Co 2.24 2.12 -5.06; Si -3.01 -0.03 -5.10; Co -2.14 -2.29 -5.05; Ti -0.18 -0.16 5.99; Co 2.25 -2.28 -5.07; Co -0.87 -0.08 -5.96; N 4.20 4.22 1.76; Si 3.57 -3.58 -3.69; Si 0.01 2.17 -5.91; Si 0.00 -2.24 -5.92; N 1.30 1.32 6.07; N -1.61 -1.61 5.93; N 1.30 -1.62 6.02; N -1.61 1.32 6.05; Co -4.33 3.05 -3.77; Ti 2.78 -0.15 6.00; Ti -0.15 2.78 6.09; Ti -3.06 -0.18 5.98; Ti -0.19 -3.07 6.04; Si 1.38 4.35 -5.10; Co 3.52 -0.08 -5.96; Ti 4.25 4.23 3.85; Ti 2.75 2.77 5.97; Ti 2.78 -3.06 5.97; Ti -3.07 2.77 6.00; Si -3.01 4.36 -5.08; Ti -3.05 -3.04 5.98; Co -0.87 4.30 -5.95; Co 1.34 0.84 -7.23; N 4.24 1.31 5.99; N 1.30 4.24 6.04; N 4.24 -1.61 6.00; N -1.61 4.23 6.06; Si -4.38 2.17 -5.91; Si -4.37 -2.23 -5.91; Si -2.18 -1.41 -7.27; Si 2.21 -1.41 -7.28; Co -3.05 0.84 -7.23; N -0.18 -0.16 8.04; Co 3.52 4.30 -5.96; Si -0.80 0.80 -8.07; Si -2.18 2.98 -7.28; Co 1.34 -3.56 -7.24; Si 2.21 2.97 -7.29; Co 0.07 -1.37 -8.12; Ti 1.30 -1.60 8.15; Ti 1.33 1.31 8.21; N 4.24 4.24 5.98; Ti -1.63 1.30 8.21; N 2.75 -0.17 8.07; N -3.03 -0.16 8.01; Co -3.05 -3.56 -7.23; N -0.18 -3.04 8.06; N -0.14 2.78 8.20; Co 0.06 3.02 -8.14; Si 3.57 0.79 -8.09; Si -0.80 -3.61 -8.09; N 2.76 2.77 8.04; Ti -1.62 -1.59 8.69; N 2.76 -3.04 8.06; N -3.04 -3.04 8.01; Ti 4.22 1.33 8.06; Ti 1.34 4.25 8.14; N -3.12 2.78 8.28; Co -4.32 -1.37 -8.13; Ti -1.64 4.25 8.23; Ti 4.26 -1.61 8.30; Si 3.58 -3.61 -8.09; Si 1.39 -0.05 -9.47; Co -4.32 3.02 -8.15; Co -2.12 2.11 -9.41; Co -2.10 -2.29 -9.39; Si -3.00 -0.04 -9.44; Co 2.26 2.10 -9.43; Co 2.27 -2.29 -9.41; Ti 4.21 4.24 8.05; Co -0.84 -0.06 -10.23; Si 0.06 -2.26 -10.23; Si 1.40 4.32 -9.49; Si 0.02 2.16 -10.30; Co 0.22 2.82 10.17; Si -0.46 0.52 10.56; Co 0.44 -1.54 10.66; Si -2.98 4.33 -9.46; Co 3.52 -0.08 -10.28; Si -0.42 -3.66 10.55; Co -0.82 4.26 -10.33; Si 3.95 0.60 10.57; Si -4.35 -2.26 -10.23; Co -3.87 2.83 10.30; Si -4.37 2.16 -10.31; Co -3.92 -1.54 10.61; Co 1.70 0.68 11.34; Si 2.62 -1.62 11.14; Si -1.76 -1.61 11.33; Co 3.54 4.26 -10.33; Si 2.56 2.78 11.10; Co -2.64 0.63 11.41; Si -1.81 2.77 11.26; Si 3.98 -3.72 10.56; Co 1.75 -3.80 11.34; Co -2.61 -3.77 11.39"}, "notes_on_the_results": {"doubts": ["r²SCAN gives CoSi moments here that are probably that functional's error, and which have moved its values at such interfaces by up to about 30%. So the other methods are the better guide.", "In r²SCAN, in the perfect crystal, the final single point has forces of up to 0.46 eV/Å, so the form may lie somewhat lower.", "In r²SCAN, at the interface, the final single point has forces of up to 0.28 eV/Å, so the form may lie somewhat lower.", "In r²SCAN, at the interface, the cell without the guest is magnetic, which may be an artefact."]}, "run_times": ["relaxations with the learned potential PET-MAD, which propose the guest's sites, 4 runs (128 to 168 atoms): 200 to 547 s each on 16 vCPUs (AMD EPYC).", "r²SCAN relaxation, 18 runs (128 to 169 atoms): 208 to 1,134 s each on 8 vCPUs (AMD EPYC, AMD EPYC 9755, Intel Xeon).", "r²SCAN single point, with a search for lower electronic states, in the DFT code (128 atoms): 631 s on 16 vCPUs (Intel Xeon).", "r²SCAN single point, with a search for lower electronic states, in the DFT code, 10 runs (129 to 169 atoms): 60 to 80 s each on one H100.", "PBEsol stresses of the perfect crystal, for its lattice, in the DFT code (8 atoms): 11 s on 16 vCPUs (AMD EPYC).", "PBEsol single point, with a search for lower electronic states, in the DFT code, 6 runs (129 to 169 atoms): 24 to 44 s each on one H100.", "PBEsol single point, with a search for lower electronic states, in the DFT code (128 atoms): 33 s on one H200.", "RPBE stresses of the perfect crystal, for its lattice, in the DFT code (8 atoms): 11 s on 16 vCPUs (AMD EPYC).", "RPBE single point, with a search for lower electronic states, in the DFT code, 6 runs (129 to 169 atoms): 24 to 42 s each on one H100.", "RPBE single point, with a search for lower electronic states, in the DFT code (128 atoms): 27 s on one H200.", "r²SCAN single point, with a search for lower electronic states, in the DFT code, in which at least one calculation stopped for want of memory (168 atoms): 5,155 s on 16 vCPUs (AMD EPYC).", "r²SCAN single point, with a search for lower electronic states, in the DFT code (168 atoms): 5,988 s on 32 vCPUs (Intel Xeon).", "r²SCAN relaxation, 5 runs (168 to 169 atoms): 42 to 56 s each on one H100."]}